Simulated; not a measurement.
{"formula": "YCuZnSi2", "space_group": "I-4m2", "property": "plasma frequency and Fermi velocity", "method": {"name": "r²SCAN", "program": "The DFT code and BoltzTraP2 26.3.1", "known_error": "In our tests on 28 metals, its plasma frequencies missed the measured ones by 13% in the median and were mostly too high, most of all in the magnets Fe and FeSn, at 1.7 and 2.6 times the measured."}, "notes": ["BoltzTraP2 interpolated the bands from 3919 irreducible k-points. The sums over the Fermi surface are at 300 K, without spin–orbit coupling. The plasma frequency is Drude's, unscreened. All electrons are taken to have one mean free path λ, which isn't calculated. Correlations that make electrons heavier are left out."], "structure": {"cell": {"a": 4.012, "c": 10.106}, "sites": [["Y", "2a", 0, 0, 0], ["Cu", "2c", 0, 0.5, 0.25], ["Zn", "2d", 0, 0.5, 0.75], ["Si", "4e", 0, 0, 0.385]], "relaxed_in": "r²SCAN", "starting_structure": "a calculated one from the Alexandria database"}, "values": {"plasma_frequency_eV": 3.73, "rms_fermi_velocity_1e5_m_per_s": 5.73, "resistivity_times_mean_free_path_1e-16_ohm_m2": 22.0, "lowest_plasma_frequency_eV": 3.71, "highest_plasma_frequency_eV": 3.74, "resistivity_times_mean_free_path_along_best_axis_1e-16_ohm_m2": 20.6, "resistivity_times_mean_free_path_along_worst_axis_1e-16_ohm_m2": 22.8}, "ground_state": {"method": "r²SCAN", "program": "dft", "energy_above_hull_meV_per_atom": 41, "magnetic_order": "none"}, "notes_on_the_results": {"notes": ["The plasma frequency is 3.74 eV in the ab plane and 3.71 along c, with a root mean square of 3.73. On their own k-mesh, these sums have 0.26 states per eV and atom at the Fermi level.", "The resistivity times λ is 22.8 × 10⁻¹⁶ Ω m² in the ab plane and 20.6 along c, with a harmonic mean of 22.0."]}, "run_times": {"this_property": ["r²SCAN single point with band energies, 6 runs (5 atoms, 576 k-points): from 11 s (bands at 89 k-points) to 21 s (bands at 320 k-points) on 4 vCPUs (AMD EPYC), summing to 1.7 min.", "r²SCAN single point with band energies, 4 runs (5 atoms, 576 k-points): from 8 s (bands at 556 k-points) to 16 s (bands at 1,959 k-points) on 16 vCPUs (AMD EPYC), summing to 54 s.", "BoltzTraP2, band interpolation and Boltzmann transport, 4 runs (5 atoms): from 5 s (2 bands, 89 irreducible k-points) to 20 s (3 bands, 1,470 irreducible k-points) on 4 vCPUs (AMD EPYC), summing to 41 s.", "BoltzTraP2, band interpolation and Boltzmann transport (5 atoms, 3 bands, 3,919 irreducible k-points): 96 s on 32 vCPUs (AMD EPYC).", "Together these used 75 vCPU-minutes."]}}